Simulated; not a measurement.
{"formula": "Pu2H3Cl", "space_group": "P-3m1", "property": "band gap", "method": {"name": "HSE06, without phonons or spin–orbit coupling", "program": "dft", "known_error": "We have no test on such magnets, and in our tests on four magnetic dioxides of actinides HSE06 missed the measured gap by 0.3 eV on average."}, "notes": ["Whether the gap is direct is judged in the zone of the magnetic cell, which is twice as large as the crystal's primitive cell and folds its bands.", "HSE06 with spin–orbit coupling isn't set up here for magnets.", "Spin–orbit coupling, which is left out, splits a partly filled f shell, and may change this gap markedly.", "The remaining notes are on the crystal's structure and ground state.", "A partly filled 5f shell has several states in r²SCAN, and a calculation can end in one that is up to 0.1 eV per atom above the lowest, with another gap and another ranking of the magnetic orders. In our tests, r²SCAN's volumes for metals with moments on plutonium ran from 6% too small to 10% too large.", "The ground state's moments on plutonium are the spins alone, without the orbital moments that spin–orbit coupling brings. The real moments on plutonium, and their order, may be quite different, and in many such metals they vanish.", "DFT can miss strong correlation in the 5f bands of plutonium, so the real states at the Fermi level may be quite different.", "r²SCAN can give a metal moments that are too large, or that the real one lacks, and can choose the wrong order."], "structure": {"cell": {"a": 3.914, "c": 6.68}, "sites": [["Pu", "2d", "1/3", "2/3", 0.199], ["H", "1a", 0, 0, 0], ["H", "2d", "1/3", "2/3", 0.8481], ["Cl", "1b", 0, 0, 0.5]], "relaxed_in": "r²SCAN", "starting_structure": "a calculated one from the Alexandria database"}, "values": {"band_gap_eV": 1.07, "gap_type": "indirect", "least_direct_gap_eV": 1.11, "band_gap_with_spin_orbit_eV": null}, "ground_state": {"method": "r²SCAN", "program": "dft", "energy_above_hull_meV_per_atom": 58, "band_gap_eV": 0.0, "band_gap_with_spin_orbit_eV": 0.0, "magnetic_order": "antiferromagnetic"}, "notes_on_the_results": {"notes": ["The structure was relaxed as a metal's, since r²SCAN leaves it no gap."]}, "run_times": {"this_property": ["HSE06 single point with band energies (12 atoms, 98 k-points, bands at 4 k-points, spin-polarised): 5.4 min on 16 vCPUs (Intel Xeon).", "PBEsol+U single point, 2 runs (12 atoms, 36 k-points, spin-polarised): 9 to 13 s each on 4 vCPUs (Intel Xeon).", "PBEsol+U search for the lowest filling of the orbitals (12 atoms, 36 k-points, spin-polarised, light settings): 1.9 min on 4 vCPUs (Intel Xeon).", "HSE06 single point (12 atoms, 98 k-points, spin-polarised): 1.9 min on 16 vCPUs (Intel Xeon).", "Together these used 2.1 vCPU-hours."]}}